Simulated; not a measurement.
{"formula": "Fe7C3", "space_group": "Pnma", "property": "relaxed structure and ground state", "method": {"name": "rVV10", "program": "VASP 6.6.1", "in_general": "The crystal is relaxed with density functional theory in VASP, a plane-wave PAW code, using rVV10, a nonlocal van der Waals functional, with spin. DFT starts from a learned potential's guess (PET-MAD or PET-OMat) where that lies near the starting structure, and from the starting structure too where the guess goes far. A few collinear magnetic orders are tried wherever a moment survives, and the relaxation keeps the starting symmetry unless such an order lowers it. All this is at 0 K, for perfectly ordered crystals, without zero-point energy, spin–orbit coupling or a Hubbard U. VASP gives the energies, forces and stresses, and our own optimiser moves the atoms and the cell, with the stress corrected for the finite cutoff.", "caveats": ["This functional's exchange is a GGA's, which makes a magnetic insulator's gap far too narrow, or closes it. In our test rev-vdW-DF2 gave NiCl₂ 1.0 eV, where HSE06 gave 4.2."]}, "notes": ["This functional's exchange is a GGA's, which makes a magnetic insulator's gap far too narrow, or closes it. In our test rev-vdW-DF2 gave NiCl₂ 1.0 eV, where HSE06 gave 4.2."], "values": {"volume_Å3_per_atom": 9.2, "density_g_per_cm3": 7.71, "formation_energy_eV_per_atom": 0.129, "band_gap_eV": 0.0, "magnetic_order": "ferromagnetic", "net_spin_moment_μB_per_formula_unit": 11.69, "largest_atomic_spin_moment_μB": 1.83}, "structure": {"cell": {"a": 4.537, "b": 6.884, "c": 11.784}, "sites": [["Fe", "4c", 0.0822, 0.25, 0.1275], ["Fe", "4c", 0.2729, 0.25, 0.9124], ["Fe", "4c", 0.2934, 0.25, 0.6986], ["Fe", "8d", 0.0638, 0.0635, 0.3084], ["Fe", "8d", 0.2485, 0.5671, 0.0154], ["C", "4c", 0.4704, 0.25, 0.0623], ["C", "8d", 0.0396, 0.0262, 0.8528]], "relaxed_in": "rVV10", "starting_structure": "a calculated one from the Materials Project", "before_relaxation": {"space_group": "Pnma", "cell": {"a": 4.517, "b": 6.857, "c": 11.762}, "sites": [["Fe", "4c", 0.077, 0.25, 0.1279], ["Fe", "4c", 0.2754, 0.25, 0.9123], ["Fe", "4c", 0.3022, 0.25, 0.6994], ["Fe", "8d", 0.058, 0.0637, 0.309], ["Fe", "8d", 0.2476, 0.5663, 0.0162], ["C", "4c", 0.4674, 0.25, 0.0613], ["C", "8d", 0.0436, 0.0261, 0.8521]]}}, "notes_on_the_results": {"notes": ["Relaxed Fe₇C₃: space group Pnma, 40 atoms in the primitive cell, 9.20 Å³ per atom, 7.71 g/cm³", "Neighbours: Fe1 has 3 C (1 at 1.92 and 2 at 1.99 Å) and 11 Fe at 2.49 to 2.78 Å. Fe2 has 3 C (1 at 1.98 and 2 at 2.00 Å) and 12 Fe at 2.50 to 2.81 Å. Fe3 has 2 C at 2.00 Å (101° apart) and 11 Fe at 2.51 to 2.70 Å [2 more C at 2.65 Å]. Fe4 has 3 C (1 at 1.97, 1 at 2.04 and 1 at 2.05 Å) and 11 Fe at 2.49 to 2.78 Å. Fe5 has 4 C at 2.01 to 2.47 Å and 11 Fe at 2.46 to 2.81 Å. C1 has 8 Fe (6 at 1.92 to 2.04 and 2 at 2.47 Å). C2 has 7 Fe at 1.97 to 2.23 Å.", "Formation energy: 0.129 eV per atom, from ferromagnetic bcc Fe (space group Im-3m) and graphite (space group P6_3/mmc).", "Magnetism: undecided, since a search that included doubled cells couldn't be completed, and an order in one may lie lower. The results here are for the lowest order that was found without doubling the cell, which is ferromagnetic, with a net moment of 11.69 μB per formula unit (μ₀M = 1.480 T). The moments within atomic spheres, whose radii are about 0.4 of each atom's shortest bond and so grow with it, are Fe1 1.38, Fe2 1.61, Fe3 1.63, Fe4 1.60, Fe5 1.83, C1 −0.09, C2 −0.10 μB.", "This is the lowest state found from 35 collinear starts (four more did not converge). On the structure relaxed from parallel spins, rougher runs with fewer k-points give the states these energies in meV per Fe, by the share of pairs that are opposed: parallel, 0; none of Fe5–Fe5 at 2.46 Å, all of Fe1–Fe4 at 2.49 Å and none of Fe3–Fe5 at 2.51 Å, +36; all of Fe5–Fe5 at 2.46 Å, none of Fe1–Fe4 at 2.49 Å and none of Fe3–Fe5 at 2.51 Å, +45. With each relaxed and with the full k-points, the best other state lies 32 meV per Fe higher. The list leaves out further states, from +46 up.", "Band gap (rVV10): none, so it is a metal. The density of states at the Fermi level, averaged over about 0.1 eV, is 0.78 per eV per atom. Its spin polarisation is 39%, in favour of the minority spin."]}, "run_times": {"this_calculation": ["The learned potential PET-OMat, first guess at the structure, which DFT may not use (40 atoms): 9 s on 4 vCPUs (AMD EPYC).", "VASP, rVV10 single point, 39 runs (40 atoms): from 7.7 min (60 k-points, light settings) to 4.8 h (60 k-points, spin-polarised, light settings) on 32 vCPUs, summing to 70 h.", "The learned potential PET-OMat, finite-difference Hessian to precondition DFT's relaxation, 4 runs (40 atoms): 12 to 16 s each on 4 vCPUs, summing to 54 s.", "VASP, rVV10 relaxation, 4 runs (40 atoms, 60 k-points, spin-polarised): from 1.8 h (5 steps) to 2.7 h (7 steps) on 32 vCPUs (AMD EPYC), summing to 9.0 h.", "VASP, rVV10 single point, unfinished, 2 runs (80 atoms, spin-polarised, light settings): 10 h (36 k-points) and 10 h (40 k-points) on 32 vCPUs.", "VASP, rVV10 single point, with its SCF unconverged, 4 runs (40 atoms, 60 k-points, spin-polarised, light settings): 4.5 to 4.7 h each on 32 vCPUs, summing to 18 h.", "VASP, check of an input that wasn't run, unfinished, 2 runs: 2 s each on 32 vCPUs (Intel Xeon).", "VASP, rVV10 single point with band energies (40 atoms, 120 k-points, bands at 90 k-points, spin-polarised): 2.2 h on 32 vCPUs (Intel Xeon).", "Together these used 3834 vCPU-hours."]}}